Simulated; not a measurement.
{"formula": "KTl2MnBr6", "space_group": "P-1", "property": "band gap", "method": {"name": "HSE06, without phonons or spin–orbit coupling, but for the values that name the coupling", "program": "dft", "known_error": "In our tests on 44 magnetic insulators of 3d metals, HSE06 missed the measured gap, mostly an edge of absorption, by 0.7 eV on average, and was usually too wide."}, "notes": ["The least direct gap is taken within one spin.", "HSE06 can hold up moments and open a false gap in a compound that is really a metal, as many with one d electron or a mixed valence are.", "That is with the moments along c, and is only an estimate, since a magnet's band edges may be other states in the two methods.", "Coordinates of k are in the reciprocal axes of the conventional cell.", "The remaining notes are on the crystal's structure and ground state.", "r²SCAN+U+rVV10 can choose the wrong magnetic order, or give one to a crystal that really has none."], "caution": "The crystal's structure or ground state is in some doubt; see the notes after the results.", "values": {"band_gap_eV": 0.93, "gap_type": "indirect", "valence_top_at": "zone-boundary point k = (0.5, −0.5, 0)", "conduction_bottom_at": "zone-boundary point k = (−0.5, 0.5, 0.5)", "least_direct_gap_eV": 1.04, "least_direct_gap_at": "zone-boundary point k = (0.5, −0.5, 0)", "band_gap_with_spin_orbit_eV": 0.92, "sizes_of_the_largest_moments_within_atomic_spheres_μB": {"Mn": 3.96}}, "structure": {"cell": {"a": 7.055, "b": 7.165, "c": 8.434, "alpha": 94.23, "beta": 119.22, "gamma": 112.46}, "sites": [["K", "1a", 0, 0, 0], ["Tl", "2i", 0.5044, 0.2803, 0.7483], ["Mn", "1g", 0, 0.5, 0.5], ["Br", "2i", 0.1074, 0.3689, 0.8221], ["Br", "2i", 0.0341, 0.8236, 0.6634], ["Br", "2i", 0.4507, 0.7025, 0.6314]], "relaxed_in": "r²SCAN+U+rVV10 (U = 1.7 eV on Mn)", "starting_structure": "a calculated one from the Alexandria database"}, "ground_state": {"method": "r²SCAN+U+rVV10", "program": "dft", "energy_above_hull_meV_per_atom": 94, "band_gap_eV": 0.31, "band_gap_with_spin_orbit_eV": 0.3, "magnetic_order": "ferromagnetic", "kind_of_order_is_decided_in_this_method": false}, "notes_on_the_results": {"notes": ["Both edges belong to the majority spin.", "The gap with spin–orbit coupling is HSE06's, less the 0.01 eV that the coupling takes from the gap in r²SCAN+U+rVV10 on this structure.", "The coupling changes the ground state's gap by at most a third, and on average narrows its direct gaps by under a third of the least one, so the bands are taken not to be inverted by it.", "The remaining notes are on the crystal's structure and ground state.", "The crystal's relaxation moved far from the starting structure.", "The magnetic order is undecided, since the lowest states are too close to rank with confidence.", "The gap depends on the order: in r²SCAN+U+rVV10 and on the same k-points, another state, with opposed spins and no net moment, has a gap that is 0.09 eV wider."]}, "run_times": {"this_property": ["HSE06 single point with band energies, 2 runs (10 atoms, 3×3×3 k-mesh, bands at 11 k-points, spin-polarised): 67 to 75 s each on 16 vCPUs (Intel Xeon).", "PBEsol+U single point, 2 runs (10 atoms, 8 k-points, spin-polarised): 8 to 9 s each on 4 vCPUs (Intel Xeon).", "PBEsol+U search for the lowest filling of the orbitals (10 atoms, 8 k-points, spin-polarised, light settings): 7 s on 4 vCPUs (Intel Xeon).", "Together these used 39 vCPU-minutes."]}}